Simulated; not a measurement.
{"formula": "BaTiS3", "space_group": "Cmc2_1", "property": "effective masses", "method": {"name": "r²SCAN without spin–orbit coupling or phonons, as the bare bands' conductivity masses, averaged over each edge's carriers at 300 K", "program": "The DFT code and BoltzTraP2 26.3.1"}, "notes": ["A carrier's mass is the harmonic mean over directions.", "The distance to the next band is the least at one k-point, among the states within 0.1 eV of the edge."], "caution": "Some of these results are doubtful; see the notes after them.", "structure": {"cell": {"a": 6.798, "b": 11.794, "c": 5.836}, "sites": [["Ba", "4a", 0, 0.1655, 0], ["Ti", "4a", 0, 0.4772, 0.2654], ["S", "4a", 0, 0.328, 0.5052], ["S", "8b", 0.2444, 0.4211, 0.9911]], "relaxed_in": "r²SCAN", "starting_structure": "a calculated one from the Open Quantum Materials Database"}, "values": {"electron_mass_mₑ": 0.52, "electron_masses_by_direction_mₑ": {"along c": 0.34, "along a": 0.53, "along b": 1.1}, "electron_density_of_states_mass_mₑ": 0.52, "effective_density_of_conduction_states_at_300_K_per_cm3": 9.5e+18, "conduction_bottom_at": "Γ", "distance_to_the_next_conduction_band_eV": 1.15, "hole_mass_mₑ": 0.75, "hole_masses_by_direction_mₑ": {"along b": 0.63, "along a": 0.64, "along c": 1.1}, "hole_density_of_states_mass_mₑ": 0.76, "effective_density_of_valence_states_at_300_K_per_cm3": 1.7e+19, "valence_top_at": "Γ", "distance_to_the_next_valence_band_eV": 0.35}, "ground_state": {"method": "r²SCAN", "program": "dft", "energy_above_hull_meV_per_atom": 0, "magnetic_order": "none"}, "notes_on_the_results": {"notes": ["The gap of these bands, 0.23 eV, is well under HSE06's with spin–orbit coupling, 0.73, so their edges may be other states than the real ones, or have other shapes.", "The remaining notes are on the crystal's structure and ground state.", "In r²SCAN, a gap as narrow as this crystal's is often half the real one, or less."], "on_the_method": {"known_error": "These bands' gap is far from HSE06's, which our tests don't cover, and a light band's mass can then be off by a factor of two or more."}}, "run_times": {"this_property": ["r²SCAN single point with band energies, 2 runs (10 atoms, 96 k-points): 18 s (bands at 47 k-points) and 24 s (bands at 78 k-points) on 4 vCPUs (AMD EPYC).", "r²SCAN single point with band energies, 4 runs (10 atoms, 96 k-points): from 12 s (bands at 197 k-points) to 18 s (bands at 320 k-points) on 16 vCPUs (AMD EPYC), summing to 61 s.", "BoltzTraP2, band interpolation and Boltzmann transport (10 atoms, 5 bands, 549 irreducible k-points): 17 s on 4 vCPUs (AMD EPYC).", "Together these used 20 vCPU-minutes."]}}